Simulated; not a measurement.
{"formula": "Sc2MoRu5B2", "space_group": "P4/mbm", "property": "relaxed structure and formation energy", "method": {"name": "r²SCAN", "program": "dft", "known_error": "On alloys and other crystals with few anions or none in our tests, it missed measured formation enthalpies by 0.05 eV per atom and volumes by 1.5% on average. Its competing phases and elements may have used any of our builds. Put on one zero, their energies agreed within 0.13 meV per atom in nine of ten, but about one magnetic run in fifty ended in another state."}, "notes": ["A learned potential took the relaxation's first steps, and DFT finished it. No distortion of lower symmetry was looked for, except any that an order of spins or orbitals brings, so the crystal may be unstable against one.", "The hull is built from a list of measured and predicted phases of these elements, in the same method. Most of those were relaxed by a learned potential and then loosely by DFT, which in a few left the potential's cell as it was.", "In our tests the cohesive energies of 22 transition metals missed by 0.4 eV per atom on average, and a compound carries its elements' errors in proportion.", "The states at the Fermi level are averaged over about 0.1 eV.", "A label such as Ru1 counts that element's sites, in the structure's order.", "Our list of phases has no other structure of this formula, so none was compared."], "structure": {"cell": {"a": 9.384, "c": 3.028}, "sites": [["Sc", "4g", 0.1743, 0.6743, 0], ["Mo", "2a", 0, 0, 0], ["Ru", "2c", 0, 0.5, 0.5], ["Ru", "8j", 0.0713, 0.2147, 0.5], ["B", "4g", 0.3791, 0.8791, 0]], "relaxed_in": "r²SCAN", "before_relaxation": {"source": "a calculated one from the Alexandria database", "space_group": "P4/mbm", "cell": {"a": 9.461, "c": 3.042}, "sites": [["Sc", "4g", 0.1748, 0.6748, 0], ["Mo", "2a", 0, 0, 0], ["Ru", "2c", 0, 0.5, 0.5], ["Ru", "8j", 0.0709, 0.2153, 0.5], ["B", "4g", 0.3792, 0.8792, 0]]}}, "values": {"formation_energy_eV_per_atom": -0.549, "energy_above_hull_meV_per_atom": 0, "cohesive_energy_eV_per_atom": 6.3, "band_gap_eV": 0.0, "states_at_fermi_level_per_eV_per_atom": 0.57, "unenhanced_sommerfeld_coefficient_mJ_per_K2_per_mol_of_atoms": 1.35, "density_g_per_cm3": 8.88, "volume_Å3_per_atom": 13.33, "magnetic_order": "none", "dimensions_of_bonding": 3, "is_polar": false, "nearest_neighbours_Å": {"Ru–B": 2.21, "Mo–Ru": 2.61, "Sc–B": 2.72}, "neighbours": {"Sc": "3 B (1 at 2.72 and 2 at 2.81 Å), 10 Ru (2 at 2.76, 4 at 2.85 and 4 at 2.95 Å), 2 Sc at 3.03 Å and 2 Mo at 3.47 Å", "Mo": "8 Ru at 2.61 Å, 2 Mo at 3.03 Å and 4 Sc at 3.47 Å", "Ru1": "4 B at 2.21 Å, 6 Ru (4 at 2.76 and 2 at 3.03 Å) and 4 Sc at 2.76 Å", "Ru2": "2 B at 2.21 Å (86° apart), 2 Mo at 2.61 Å, 6 Ru at 2.76 to 3.03 Å and 4 Sc (2 at 2.85 and 2 at 2.95 Å)", "B": "6 Ru at 2.21 Å and 3 Sc (1 at 2.72 and 2 at 2.81 Å)"}, "lowest_mixture_of_other_formulas": [{"formula": "Sc3Mo3Ru10B4", "space_group": "Amm2", "share_of_atoms": 0.5, "formation_energy_eV_per_atom": -0.482, "structure_is_by_analogy": true}, {"formula": "Sc2Ru5B4", "space_group": "Pbam", "share_of_atoms": 0.275, "formation_energy_eV_per_atom": -0.683, "structure_is_from": "the Materials Project"}, {"formula": "Sc3MoRu4", "space_group": "R-3m", "share_of_atoms": 0.2, "formation_energy_eV_per_atom": -0.508, "structure_is_by_analogy": true}, {"formula": "Ru", "share_of_atoms": 0.025}], "energy_above_that_mixture_meV_per_atom": -19}, "notes_on_the_results": {"notes": ["The formation energy is relative to hcp Sc (ferromagnetic in r²SCAN, unlike the real metal; the moments lower that metal by about 40 meV per Sc atom), bcc Mo, hcp Ru and α-rhombohedral B.", "The relaxed crystal is itself among the listed phases, one from Alexandria.", "No lower state came from starting with parallel or opposed spins."]}, "run_times": {"relaxation_and_ground_state": ["The learned potential PET-MAD, first guess at the structure, which DFT may not use (20 atoms): 17 s on 4 vCPUs (AMD EPYC).", "r²SCAN single point, 6 runs (20 atoms): from 13 s (144 k-points, light settings) to 30 s (126 k-points, spin-polarised, light settings) on 4 vCPUs (AMD EPYC), summing to 2.0 min.", "r²SCAN single point, 6 runs: from 9 s (20 atoms, 324 k-points) to 32 s (40 atoms, 72 k-points, spin-polarised, light settings) on 16 vCPUs (AMD EPYC), summing to 94 s.", "r²SCAN relaxation, 2 runs (20 atoms): 13 s (144 k-points, 5 steps) and 13 s (324 k-points, 3 steps) on 16 vCPUs (AMD EPYC).", "r²SCAN single point with band energies (20 atoms, 162 k-points, bands at 114 k-points): 17 s on 16 vCPUs (AMD EPYC).", "Together these used 46 vCPU-minutes."]}}